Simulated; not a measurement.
{"formula": "Mg(XeF2)2(AsF6)2", "space_group": "Pbam", "property": "electronic permittivity and Born charges", "method": {"name": "HSE06 perturbation theory, with the ions held, on the structure from r²SCAN+rVV10", "program": "dft", "known_error": "In our tests of HSE06 on 19 crystals without moments, the electronic permittivity was typically 2% from the measured one, and at worst 35% too low."}, "notes": ["The indices and the reflectance, at normal incidence, hold well below the gap and above the vibrations, and the polarisability is by Clausius and Mossotti's relation. A single permittivity is a mean over directions, and the single index and the reflectance follow from the mean electronic permittivity. The principal indices are listed lowest first, and the birefringence is their spread.", "Tensors have x along a and y in the plane of a and b, and a Born tensor is that of the atom at its site's listed position, with a row for each direction of the field. An element's sites are numbered in the structure's order.", "The structure's stability wasn't tested in HSE06.", "The values leave out spin–orbit coupling.", "The remaining notes are on the crystal's structure and ground state.", "The gap of a halide in r²SCAN+rVV10 is typically 25 to 35% too narrow, by our tests.", "With spin–orbit coupling a gap in r²SCAN+rVV10 is usually too narrow, so it needn't be nearer the real one than the gap without."], "caution": "The crystal's structure or ground state is in some doubt; see the notes after the results.", "structure": {"cell": {"a": 9.13, "b": 13.553, "c": 5.37}, "sites": [["Mg", "2a", 0, 0, 0], ["As", "4h", 0.2328, 0.075, 0.5], ["Xe", "4g", 0.1362, 0.3362, 0], ["F", "4g", -0.0419, 0.2569, 0], ["F", "4g", 0.1731, 0.9198, 0], ["F", "4h", 0.2421, 0.2013, 0.5], ["F", "4h", 0.2945, 0.4494, 0.5], ["F", "8i", 0.0909, 0.0851, 0.2694], ["F", "8i", 0.1388, 0.5657, 0.2681]], "relaxed_in": "r²SCAN+rVV10", "starting_structure": "a measured one from the Crystallography Open Database"}, "values": {"electronic_permittivity": 2.06, "refractive_index": 1.44, "principal_refractive_indices": [1.385, 1.427, 1.493], "birefringence": 0.108, "reflectance_below_the_gap": 0.032, "electronic_polarisability_Å3_per_formula_unit": 20.7, "electronic_permittivity_tensor": [[2.23, 0, 0], [0, 2.04, 0], [0, 0, 1.92]], "born_charges_e": [{"site": "Mg", "mean": 2.47, "tensor": [[2.84, 0.1, 0], [-0.46, 2.19, 0], [0, 0, 2.36]]}, {"site": "As", "mean": 3.95, "tensor": [[3.95, 0.05, 0], [-0.04, 3.74, 0], [0, 0, 4.15]]}, {"site": "Xe", "mean": 2.11, "tensor": [[3.16, 1.11, 0], [1.04, 2.02, 0], [0, 0, 1.14]]}, {"site": "F1", "mean": -0.8, "tensor": [[-1.31, -0.57, 0], [-0.53, -0.75, 0], [0, 0, -0.34]]}, {"site": "F2", "mean": -1.28, "tensor": [[-2.05, 0.88, 0], [0.94, -1.21, 0], [0, 0, -0.57]]}, {"site": "F3", "mean": -0.8, "tensor": [[-0.58, -0.01, 0], [0.03, -1.16, 0], [0, 0, -0.67]]}, {"site": "F4", "mean": -0.81, "tensor": [[-0.63, 0.09, 0], [0.04, -1.11, 0], [0, 0, -0.7]]}, {"site": "F5", "mean": -0.97, "tensor": [[-1.07, -0.1, -0.47], [0, -0.7, -0.04], [-0.46, -0.08, -1.15]]}, {"site": "F6", "mean": -0.82, "tensor": [[-0.91, 0.02, -0.33], [0, -0.62, -0.05], [-0.34, -0.04, -0.94]]}]}, "ground_state": {"method": "r²SCAN+rVV10", "program": "dft", "energy_above_hull_meV_per_atom": 0, "magnetic_order": "none"}, "notes_on_the_results": {"notes": ["The remaining notes are on the crystal's structure and ground state.", "The crystal's relaxation moved far from the starting structure.", "Its volume ends 8% smaller and its cell's b ends 11% shorter than in the measured structure from which it began. The calculation leaves out thermal and zero-point expansion.", "The ground state's band edges weren't searched for again with spin–orbit coupling, so its gap with that may be too wide."]}, "run_times": {"this_property": ["HSE06 single point (42 atoms, 4 k-points): 32 s on 16 vCPUs (Intel Xeon).", "HSE06 DFPT permittivity and Born charges with their ground state (42 atoms, 4 k-points, further k-points of its own for the field's response): 4.6 min on 16 vCPUs (Intel Xeon).", "Together these used 82 vCPU-minutes."]}}